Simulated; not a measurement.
{"material": "amorphous Nb₇₄Zr₂₁La₅ oxide", "family": "optical oxide films and glasses", "design": {"base": "Nb", "second": "Zr", "second_percent": 21, "third": "La", "third_percent": 5, "fourth": null, "fourth_percent": 0}, "nominal_atomic_percent": {"La": 1.49, "Nb": 22.12, "O": 70.1, "Zr": 6.28}, "method": "One cell of this glass, which learned potentials quenched from the melt and DFT then relaxed. One cell's values scatter about the glass's. Springs kept the hot anions from pairing. So fast a quench leaves more disorder than a real glass has, and the composition may really crystallise or unmix. VASP then calculated the cells in r²SCAN+rVV10 at one k-point, without spin. A cell counts as relaxed if no force is over 0.15 eV/Å. A learned potential proposes how the ions follow a strain or a field, and directions in which it slides are pinned. That can leave one cell's modulus a fifth too high. The moduli are Voigt's averages, an upper bound. Neighbours are counted within 1.32 times the cation's usual distance to its three nearest anions, and their means are over the cations. The mean bond length averages each kind of bond's median. The formation energy is from the elements' crystals and molecules, whose runs had their own cutoff and k-meshes, with no correction. The electrons' responses are plain r²SCAN's. The spectrum is of independent electrons on a finer mesh, with the empty bands raised by HSE06's shift. Tauc's line is fitted where α is 30,000 to 200,000 per cm, and no gap is given where it ends well below the cells' lowest transitions. The index is at 633 nm, from ε∞ in a finite field, with that spectrum's dispersion.", "check_against_measurements": {"summary": "Against measurements on dense films and bulk glasses of oxides and oxynitrides, this method's mean error, and its root-mean-square error in a change, were: density 1% low and 5% (45 cases); Young's modulus 18% low and 21% (29 cases); index 1% high and 3% (34 cases); dielectric constant κ 3% low and 37% (76 cases); Tauc gap 13% low and 23% (31 cases, and 1 with no value). Over amorphous materials of all sorts, they were 1% high and 2% for 50 bond lengths, and 1% high and 13% for 53 coordination numbers. No formation energy or thermal conductivity was compared.", "properties": {"density": {"bar": "met", "least_change_taken_as_resolved": "12%"}, "Young's modulus": {"bar": "missed, with an error in a change of 21% (23% among films), against a bar of 11% and 64% for predicting no change", "least_change_taken_as_resolved": "26%"}, "refractive index": {"bar": "missed, with an error in a change of 4.1% among films, against a bar of 3.5% and 19% for predicting no change", "least_change_taken_as_resolved": "7%"}, "dielectric constant κ": {"bar": "missed, with an error in a change of 37% (45% among films), against a bar of 15% and 90% for predicting no change", "least_change_taken_as_resolved": "57%"}, "Tauc gap": {"bar": "missed, with an error in a change of 23%, against a bar of 9% and 39% for predicting no change", "least_change_taken_as_resolved": "26%"}, "mean bond length": {"bar": "missed, with an error in a change of 2.7% among films, against a bar of 2% and 22% for predicting no change", "least_change_taken_as_resolved": "4%"}, "mean coordination number": {"bar": "missed, with an error in a change of 13% (15% among films), against a bar of 10% and 69% for predicting no change", "least_change_taken_as_resolved": "17%"}}}, "atoms_in_the_cell": {"La": 1, "Nb": 21, "O": 68, "Zr": 7}, "density_g_per_cm3": 4.413, "youngs_modulus_gpa": 69.487, "mean_coordination": 5.655, "mean_bond_length_angstrom": 2.011, "formation_energy_ev_per_atom": -3.033, "bulk_modulus_gpa": 55.935, "shear_modulus_gpa": 26.871, "failures": [], "structure_from_the_learned_potential": {"cubic_cell_side_angstrom": 11.376, "positions_angstrom": {"La": [[8.09, 7.806, 9.012]], "Nb": [[4.213, 11.021, 5.647], [11.295, 8.149, 0.574], [1.091, 0.114, 9.6], [5.748, 6.445, 2.95], [0.298, 6.407, 7.719], [8.527, 9.509, 5.44], [9.446, 4.738, 10.12], [2.619, 7.254, 4.846], [2.615, 10.108, 2.29], [0.905, 2.94, 7.347], [4.74, 3.035, 3.511], [9.605, 0.512, 7.722], [7.925, 2.063, 2.396], [7.373, 9.681, 1.881], [5.73, 5.177, 9.303], [5.728, 7.784, 6.536], [7.366, 1.92, 10.131], [4.388, 2.768, 6.582], [4.973, 7.974, 0.216], [9.328, 5.597, 2.338], [9.572, 10.442, 10.583]], "O": [[9.193, 2.954, 10.321], [5.627, 4.613, 2.782], [3.8, 8.86, 1.628], [0.439, 11.195, 4.735], [7.852, 9.395, 3.72], [8.212, 5.434, 8.983], [3.774, 7.42, 6.394], [4.707, 6.443, 1.211], [0.337, 2.586, 4.984], [4.944, 3.956, 5.22], [11.039, 10.595, 7.442], [1.758, 8.745, 4.177], [9.766, 8.358, 10.637], [2.168, 10.052, 9.107], [5.688, 1.054, 10.199], [5.154, 3.745, 7.937], [3.456, 11.304, 0.984], [0.087, 4.748, 6.874], [1.541, 3.724, 8.868], [3.539, 10.665, 3.853], [2.565, 3.137, 6.41], [0.564, 2.805, 2.317], [2.894, 3.461, 3.236], [4.41, 2.085, 1.762], [11.167, 5.357, 9.585], [10.241, 7.311, 1.861], [9.011, 9.858, 1.113], [6.024, 9.794, 0.321], [1.404, 0.443, 2.299], [9.374, 0.931, 2.918], [1.04, 6.823, 0.042], [5.056, 8.798, 8.053], [6.696, 0.018, 2.248], [6.576, 7.907, 1.847], [6.907, 2.136, 0.816], [4.569, 0.922, 7.101], [6.576, 3.766, 10.171], [2.142, 3.866, 0.356], [8.686, 11.248, 6.105], [4.0, 5.238, 9.868], [6.031, 7.151, 4.766], [2.786, 10.078, 6.489], [10.502, 0.579, 9.573], [10.721, 5.174, 3.469], [6.695, 2.346, 3.687], [6.094, 6.328, 7.651], [3.714, 8.137, 10.286], [1.208, 7.764, 6.611], [8.759, 10.136, 8.934], [9.092, 5.519, 0.375], [4.398, 1.538, 4.764], [1.926, 6.742, 8.784], [8.325, 0.461, 11.02], [1.406, 1.219, 8.072], [3.906, 6.836, 3.605], [1.716, 5.685, 4.845], [10.205, 8.905, 5.31], [6.191, 6.885, 10.316], [7.816, 6.102, 3.179], [7.969, 1.368, 8.441], [1.02, 9.168, 1.706], [10.137, 7.282, 7.882], [1.764, 1.223, 10.86], [8.85, 3.655, 2.254], [0.104, 10.137, 10.896], [7.655, 8.413, 6.703], [5.597, 9.857, 5.643], [10.438, 2.096, 7.315]], "Zr": [[5.372, 0.504, 0.701], [11.282, 1.187, 3.467], [3.095, 8.469, 8.306], [0.7, 9.733, 5.931], [1.936, 5.175, 10.333], [2.32, 2.094, 1.32], [0.982, 4.062, 3.889]]}}, "structure_relaxed_by_dft": {"cubic_cell_side_angstrom": 11.282, "positions_angstrom": {"La": [[8.014, 7.75, 8.898]], "Nb": [[4.358, 10.973, 5.448], [11.094, 7.94, 0.565], [0.853, 11.258, 9.333], [5.747, 6.358, 2.888], [0.346, 6.341, 7.501], [8.493, 9.564, 5.426], [9.409, 4.639, 9.995], [2.604, 7.388, 4.709], [2.514, 9.967, 2.301], [0.887, 2.802, 7.2], [4.626, 3.073, 3.453], [9.272, 0.717, 7.794], [7.839, 1.899, 2.508], [7.41, 9.541, 1.898], [5.67, 5.153, 9.244], [5.749, 7.705, 6.429], [7.152, 1.962, 10.301], [4.352, 2.818, 6.506], [4.912, 7.936, 0.181], [9.314, 5.381, 2.37], [9.411, 10.39, 10.565]], "O": [[9.024, 2.904, 10.346], [5.668, 4.528, 2.676], [3.785, 8.835, 1.553], [0.749, 11.191, 4.905], [7.955, 9.201, 3.681], [8.058, 5.339, 8.99], [3.806, 7.292, 6.291], [4.646, 6.398, 1.168], [0.248, 2.485, 5.17], [5.17, 3.874, 5.262], [10.787, 10.68, 7.617], [1.861, 8.904, 3.962], [9.558, 8.271, 10.562], [1.791, 9.784, 8.512], [5.535, 0.988, 10.24], [5.009, 3.781, 7.962], [3.282, 11.226, 0.866], [0.273, 4.763, 6.499], [1.604, 3.608, 8.683], [3.748, 10.644, 3.626], [2.518, 3.266, 6.157], [0.862, 2.705, 2.619], [3.031, 3.944, 3.484], [4.142, 2.068, 1.811], [11.087, 5.196, 9.26], [10.21, 7.135, 1.982], [9.102, 9.73, 1.197], [6.04, 9.699, 0.332], [1.215, 0.259, 2.203], [9.309, 0.838, 3.156], [0.895, 6.613, 11.219], [5.107, 8.754, 7.915], [6.656, 11.205, 2.343], [6.576, 7.797, 1.802], [6.648, 2.071, 0.983], [4.778, 0.985, 6.888], [6.416, 3.758, 10.256], [1.969, 3.677, 0.257], [8.547, 0.043, 6.135], [3.956, 5.291, 9.868], [6.067, 7.051, 4.684], [3.014, 9.97, 6.282], [10.287, 0.682, 9.636], [10.596, 4.857, 3.563], [6.65, 2.239, 3.785], [6.096, 6.266, 7.569], [3.656, 8.182, 10.129], [1.281, 7.831, 6.496], [8.523, 10.153, 8.951], [9.283, 5.417, 0.366], [4.114, 1.619, 4.643], [1.958, 6.6, 8.586], [8.206, 0.479, 11.17], [1.42, 1.08, 7.716], [3.939, 6.865, 3.56], [1.467, 6.03, 4.487], [10.224, 9.141, 5.441], [6.137, 6.894, 10.203], [7.792, 5.951, 3.135], [7.696, 1.455, 8.52], [1.044, 8.941, 1.51], [10.082, 7.198, 7.728], [1.629, 1.082, 10.543], [8.76, 3.472, 2.16], [0.067, 9.97, 10.644], [7.695, 8.348, 6.608], [5.772, 9.802, 5.473], [10.231, 2.268, 7.478]], "Zr": [[5.224, 0.397, 0.827], [11.249, 1.128, 3.609], [3.129, 8.319, 8.136], [0.808, 9.888, 6.295], [1.903, 5.055, 10.173], [2.163, 1.875, 1.135], [1.074, 4.063, 4.215]]}}, "run_times": ["melt and quench on the learned potential PET-MAD-S 1.6 (with VASP's single points, to correct its pressure), 6 runs (97 to 104 atoms): 6,906 to 9,857 s each on 4 vCPUs (AMD EPYC).", "r²SCAN+rVV10 relaxation in VASP, 6 runs (97 to 104 atoms): 831 to 2,914 s each on 16 vCPUs (AMD EPYC, Intel Xeon).", "r²SCAN response to a field in VASP, 4 runs (100 to 104 atoms): 4,248 to 5,199 s each on 16 vCPUs (AMD EPYC).", "r²SCAN+rVV10 force constants in VASP, 4 runs (100 to 104 atoms): 575 to 1,360 s each on 16 vCPUs (AMD EPYC, Intel Xeon).", "r²SCAN+rVV10 elastic constants in VASP, 6 runs (97 to 104 atoms): 1,005 to 1,992 s each on 16 vCPUs (AMD EPYC, Intel Xeon).", "HSE06 levels in VASP, 4 runs (100 to 104 atoms): 301 to 777 s each on 16 vCPUs (AMD EPYC, Intel Xeon).", "r²SCAN optical spectrum in VASP, 4 runs (100 to 104 atoms): 943 to 1,706 s each on 16 vCPUs (AMD EPYC, Intel Xeon).", "r²SCAN response to a field in VASP (again, by damped steps, as the Born charges had missed their sum rule), 2 runs (100 to 101 atoms): 3,993 to 5,044 s each on 16 vCPUs (AMD EPYC, Intel Xeon)."]}